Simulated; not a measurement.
{"formula": "Pd4S", "space_group": "P-42_1c", "property": "surface energy and work function", "of": {"face": "(0 0 1)", "terminations": ["S, with 2 Pd at 0.89 Å beneath it as cut", "2 Pd, with 2 Pd at 1.04 Å beneath it as cut"]}, "method": {"name": "r²SCAN on a slab", "program": "dft", "known_error": "In our r²SCAN tests, work functions were 0.2 eV too low on average and up to 0.7 (37 faces of 16 crystals), and five elements' mean surface energies within 21% of measurement; compounds' are untested."}, "notes": ["The surface stress is rough: in our test on one face of a metal, it went from 0.8 to 1.9 N/m with the mesh and the thickness.", "The cut breaks 30.2 Pd–Pd (2.85 to 2.87 Å) and 15.1 Pd–S (2.34 to 2.49 Å) bonds per nm², for the two new faces together.", "The slab's two sides differ, so its energy and stress are their means, and any pair of numbers is in the order of the terminations.", "The slab is bare and stoichiometric. A learned potential (PET-OMat) chose its cut and starting positions, from which r²SCAN relaxed it, with its middle held. A reconstruction may have been missed, and no other thickness was tried."], "values": {"mean_surface_energy_J_per_m2": 1.28, "work_function_eV": [5.28, 4.67], "mean_tensile_surface_stress_averaged_over_directions_N_per_m": 1.1, "outer_atoms_move_out_from_slab_middle_A": [{"S": -0.19}, {"Pd": -0.13}]}, "structure": {"cell": {"a": 5.151, "c": 5.616}, "sites": [["Pd", "8e", 0.1485, 0.2678, 0.3422], ["S", "2a", 0, 0, 0]], "relaxed_in": "r²SCAN", "starting_structure": "a calculated one from the Materials Project", "slab": {"atoms": 30, "thickness_A": 16.8, "surface_cell": {"a": 5.15, "b": 5.15, "gamma": 90.0}}}, "ground_state": {"method": "r²SCAN", "program": "dft", "energy_above_hull_meV_per_atom": 0, "magnetic_order": "none"}, "notes_on_the_results": {"notes": ["Another cut of this face gives 1.27 J/m²."]}, "run_times": {"this_property": ["The learned potential PET-OMat, first guess at the structure, which DFT may not use (10 atoms): 9 s on 4 vCPUs (AMD EPYC).", "The learned potential PET-OMat, screening and relaxations of candidate slabs, 3 runs (at most 112 atoms): from 45 s (1 face) to 5.8 min (12 faces) on 16 vCPUs (Intel Xeon), summing to 7.9 min.", "r²SCAN relaxation in a fixed cell, 7 runs (cell with vacuum): from 7.1 min (30 atoms, 35 k-points, 6 steps) to 36 min (60 atoms, 21 k-points, 17 steps) on 16 vCPUs, summing to 2.1 h.", "r²SCAN single point, 14 runs: from 14 s (10 atoms, 1,452 k-points) to 21 min (60 atoms, 48 k-points, cell with vacuum) on 16 vCPUs, summing to 58 min.", "Together these used 52 vCPU-hours.", "These runs were for 7 cuts of its faces together."]}}